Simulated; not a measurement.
{"formula": "MnCo3", "space_group": "P-6m2", "property": "electric field gradients and quadrupole couplings", "method": {"name": "r²SCAN", "program": "dft", "known_error": "In our tests on 74 crystals, none a known magnet or with a U, 83 quadrupole couplings lay typically 10% from the measured ones, but small ones can be far off, and in four salts with nearly degenerate d orbitals Fe's Mössbauer splittings were mostly 1.6 to 3 times too large."}, "notes": ["The gradients are for atoms at rest. Vzz is the tensor's principal value of largest size. A coupling is the size of eQVzz/h, for the isotope's tabulated quadrupole moment Q (Stone, IAEA, INDC(NDS)-0833, 2021). A site's number counts its element's sites in the structure's order.", "The gradients are those of the magnetic state, whose order, uneven filling of the orbitals or slight distortion can give a site a gradient or an asymmetry that the structure's symmetry forbids. Where it makes a site's atoms differ, the largest is given. An NQR line leaves out the hyperfine field of that order, which would split it.", "The remaining notes are on the crystal's structure and ground state.", "r²SCAN puts the magnetic metals Cr, Fe and Co too low in energy beside many of their compounds, so one that has been made can seem unstable, most of all where that element is among its competing phases.", "r²SCAN can give a metal moments that are too large, or that the real one lacks, and can choose the wrong order."], "caution": "Some of these results are doubtful; see the notes after them.", "structure": {"cell": {"a": 2.564, "c": 8.103}, "sites": [["Mn", "1a", 0, 0, 0], ["Co", "1b", 0, 0, 0.5], ["Co", "2h", "1/3", "2/3", 0.2607]], "relaxed_in": "r²SCAN", "starting_structure": "a calculated one from the Alexandria database"}, "values": {"sites": {"Mn": {"Vzz_1e21_V_per_m2": -2.63, "asymmetry": 0.0, "isotope": "55Mn", "quadrupole_coupling_size_MHz": 21.0, "highest_NQR_line_MHz": 6.3}, "Co1": {"Vzz_1e21_V_per_m2": -2.79, "asymmetry": 0.0, "Vzz_axis": "along c", "isotope": "59Co", "quadrupole_coupling_size_MHz": 28.3, "highest_NQR_line_MHz": 6.06}, "Co2": {"Vzz_1e21_V_per_m2": -4.24, "asymmetry": 0.0, "Vzz_axis": "along c", "isotope": "59Co", "quadrupole_coupling_size_MHz": 43.1, "highest_NQR_line_MHz": 9.24}}}, "ground_state": {"method": "r²SCAN", "program": "dft", "energy_above_hull_meV_per_atom": 199, "magnetic_order": "ferromagnetic"}, "notes_on_the_results": {"notes": ["By Löwdin's projections, Co1's d orbitals hold 7.79 electrons, and dxy + dx²−y² − (dxz + dyz)/2 − dz² is −0.05, with z along the axis of Vzz; Co2's d orbitals hold 7.78 electrons, and dxy + dx²−y² − (dxz + dyz)/2 − dz² is −0.13, with z along the axis of Vzz. These counts move charge from anions to cations, so they compare only between sites with like neighbours, and to about 0.03 electron. A positive imbalance makes Vzz more positive, but uneven p orbitals, which aren't counted, often outweigh it.", "At Mn, a coarser mesh of k-points may change the gradient by up to a quarter, or by 0.04 × 10²¹ V/m² where it is small.", "The remaining notes are on the crystal's structure and ground state.", "Another structure of this formula, one from the Materials Project in space group Pm-3m, lies 105 meV per atom below the crystal."]}, "run_times": {"this_property": ["r²SCAN single point with electric field gradients, 2 runs (4 atoms, spin-polarised): 34 s (10,240 k-points) and 55 s (25,886 k-points) on 16 vCPUs (AMD EPYC).", "r²SCAN single point (4 atoms, 6,084 k-points, spin-polarised): 1.7 min on 4 vCPUs (AMD EPYC).", "Together these used 30 vCPU-minutes."]}}